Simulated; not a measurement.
{"material": "amorphous SiO₂/largely crystalline HfO₂ with an oxide layer of 50% Al and 50% Sn", "family": "dipole layers between amorphous silica and largely crystalline hafnia", "design": {"dopant": "Al", "codopant": "Sn", "share": 50}, "added_cations_1e14_per_cm2": {"Al": 3.63, "Sn": 3.63}, "method": "Learned potentials made this structure. NEP89 quenched the two films, and PET-MAD relaxed them, and then, with every mass set to 25 u, melted the middle of the stack at 5000 K, held it at 3200 K for 4.5 ps, cooled it to 1400 K in 9 ps and then to 100 K, and relaxed it. r²SCAN at 500 eV (PAW, Γ point, dipole correction) then relaxed it for up to 12 steps, towards 0.12 eV/Å. Atoms tagged 0 stayed where the potentials put them, and those tagged 2 moved as one body. The undoped stacks' and crystalline oxides' values were calculated beforehand in the DFT code, with the same PAW files. A threshold shift is the vacuum step of a blank, which is the same stack with a layer of HfO₂, less this stack's.", "check_against_measurements": "This method missed its check: for six elements, differences between mean shifts were 0.32 V off, where 0.25 was allowed and predicting no change gives 0.44. That supports a large change's direction, and not its size. The other quantities are unchecked. Measured with Al alone, in other stacks: +40 mV for each 10¹⁴/cm² (Suarez-Segovia et al., IEEE Electron Device Letters), and +0.12 V for 0.56 nm of its oxide (Zheng et al., IEEE Transactions on Electron Devices, 2022). No measured shift was compared for Sn.", "limits": "There is no silicon channel, gate metal or fixed charge, and the layer was put at the interface by hand. The potentials have no explicit long-range electrostatics. PET-MAD's energies favour large dipoles more than r²SCAN's do, so it probably exaggerates differences between layers. The slab's free faces can set its gap. The melt's height is fixed by an assumed volume for each oxide, which the added thickness mostly repeats.", "note": "This is one small glass. Its step scatters from glass to glass by 0.6 to 1.2 V, depending on the layer, so only the mean of many is a prediction. A state's shares are as the DFT code divides it among the atoms, and another division would give other shares.", "zero_of_the_shifts": "The blank only adds HfO₂ to HfO₂, which should shift nothing, yet its vacuum step lies 0.26 ± 0.05 V from that of the stack with no layer, for an unknown cause. So the zero of these shifts is unsure by about that much, and those from the blank were mostly more negative than the measured ones.", "threshold_shift_of_all_cells_V": {"mean": 0.034, "standard_error": 0.079, "cells": 118, "mean_from_the_stack_with_no_layer": 0.298}, "r2SCAN": {"vacuum_step_hafnia_less_silica_eV": -0.339, "slab_gap_eV": 2.899, "highest_filled_state_shares": {"O": 0.95, "Si": 0.0, "Hf": 0.05, "Sn": 0.0, "Al": 0.0}, "lowest_empty_state_shares": {"O": 0.56, "Si": 0.06, "Hf": 0.03, "Sn": 0.34, "Al": 0.01}, "threshold_shift_V": -1.211, "largest_force_left_eV_per_angstrom": 0.609, "dopants": {"Al": {"effective_coordination_number": 4.26, "oxygen_bond_angstrom": 1.804, "share_of_its_oxygens_on_Si": 0.61, "share_of_its_oxygens_on_Hf": 0.33}, "Sn": {"effective_coordination_number": 5.25, "oxygen_bond_angstrom": 2.042, "share_of_its_oxygens_on_Si": 0.3, "share_of_its_oxygens_on_Hf": 0.65}}, "Si_O_Si_bridges": 41, "oxygens_on_one_Si": 14, "O_O_bonds": 0}, "structure_from_the_learned_potentials": {"cell_angstrom": [10.5, 10.5, 29.0], "elements": "O O Si O O O O O O O Si O O O Si Si O O Si Si O O Si Si O O Si O Si Si O Si Si Si Si Si O Si Si O Si O Si O O O O O Si O O O O O O Si O O O O O O O Si O O Si O O O O O Hf O O Hf O O O O O Hf Hf Hf O Hf O O O O Hf O O O Hf O O Hf Hf O O O O O O O Hf O O O Hf Hf Hf O O O O O O O O Hf O O O Hf Hf Hf O Hf O Hf O O Hf O O O O Hf Hf Hf O O Sn O O Al Al Sn O O Al O O O Al O O Sn O O O O O Sn", "tags": "0101110100101101000010010111110001110000000001010000111101111101111110002112122122111122222122111122112112122111211221212211211212222112112212211111111111111111111111", "positions_angstrom": [[8.918, 8.432, 8.406], [3.15, 9.479, 9.901], [9.775, 1.052, 7.173], [7.152, 0.411, 11.632], [1.248, 8.482, 11.695], [2.81, 0.168, 12.663], [4.837, 8.443, 8.004], [3.816, 8.235, 11.955], [6.283, 1.078, 8.62], [0.777, 1.049, 6.585], [6.773, 0.4, 13.245], [5.702, 6.305, 5.576], [0.55, 0.582, 11.315], [5.045, 6.518, 10.015], [7.134, 6.383, 6.448], [6.44, 2.353, 15.38], [3.78, 4.45, 5.321], [2.109, 9.531, 5.46], [1.842, 8.138, 6.302], [5.511, 2.351, 7.975], [9.298, 9.078, 11.006], [2.535, 3.349, 7.275], [4.111, 5.93, 5.972], [8.536, 3.494, 10.452], [6.579, 3.515, 7.752], [6.714, 1.932, 13.795], [0.356, 1.489, 10.052], [0.676, 5.26, 11.395], [10.254, 8.668, 12.26], [8.416, 8.251, 9.921], [4.159, 5.885, 7.596], [8.142, 3.76, 7.474], [2.794, 3.078, 8.844], [8.729, 6.207, 11.824], [2.157, 5.388, 10.797], [2.585, 8.302, 10.879], [8.94, 2.442, 6.873], [2.239, 0.499, 6.158], [9.228, 8.556, 6.816], [8.087, 7.658, 6.046], [5.133, 6.892, 8.439], [8.111, 5.044, 6.449], [3.501, 2.99, 6.01], [4.367, 2.756, 9.043], [4.866, 2.257, 6.5], [9.961, 2.738, 10.802], [2.849, 6.98, 5.653], [8.742, 4.544, 11.729], [3.508, 9.333, 8.334], [3.264, 0.193, 7.44], [6.653, 6.576, 7.99], [2.259, 8.384, 7.871], [6.854, 8.588, 10.261], [2.445, 6.862, 10.199], [9.671, 7.18, 12.74], [4.118, 1.037, 12.316], [0.204, 7.961, 6.358], [2.376, 4.437, 9.541], [7.168, 2.654, 10.551], [8.658, 6.167, 15.587], [7.386, 9.805, 14.222], [6.058, 0.896, 16.073], [8.663, 4.085, 8.985], [6.388, 1.213, 10.372], [4.842, 1.034, 10.863], [8.669, 6.676, 10.294], [2.913, 3.652, 13.001], [1.78, 1.958, 9.44], [7.255, 6.474, 12.509], [9.102, 10.183, 6.564], [2.8, 1.732, 5.228], [9.939, 0.973, 8.792], [10.371, 8.014, 23.346], [5.277, 8.142, 19.477], [7.066, 2.514, 18.317], [6.87, 2.766, 23.348], [1.627, 5.211, 20.094], [1.623, 4.059, 23.72], [3.37, 1.29, 21.958], [9.948, 5.863, 17.912], [10.369, 9.265, 21.762], [3.371, 2.764, 23.346], [2.358, 7.785, 16.471], [0.057, 0.996, 19.611], [6.816, 10.196, 17.96], [6.973, 6.948, 14.634], [8.621, 1.62, 23.772], [3.37, 6.541, 21.96], [6.872, 6.54, 21.96], [8.619, 9.309, 23.72], [8.621, 5.428, 22.247], [8.708, 0.08, 20.132], [10.372, 6.543, 21.956], [1.62, 1.618, 23.77], [10.395, 5.08, 15.791], [1.433, 2.692, 19.509], [7.172, 8.134, 16.297], [10.389, 4.389, 19.32], [3.371, 8.015, 23.347], [5.12, 1.618, 23.772], [0.948, 1.256, 14.653], [0.589, 8.711, 16.477], [10.37, 1.292, 21.959], [3.703, 0.131, 17.968], [8.702, 0.431, 16.138], [5.121, 6.868, 23.772], [3.473, 9.476, 19.544], [6.87, 9.264, 21.763], [10.37, 4.016, 21.766], [8.269, 7.917, 19.074], [7.088, 9.293, 19.694], [4.143, 4.872, 15.885], [6.872, 8.013, 23.347], [3.574, 4.751, 17.938], [1.728, 10.455, 20.122], [5.116, 4.059, 23.721], [8.617, 4.06, 23.722], [4.858, 2.734, 19.427], [6.871, 1.291, 21.96], [5.239, 0.095, 20.076], [8.623, 6.868, 23.772], [5.12, 0.178, 22.247], [6.543, 5.558, 18.125], [3.066, 8.763, 14.918], [3.37, 4.015, 21.762], [5.382, 1.161, 18.19], [6.694, 4.059, 19.584], [1.619, 0.179, 22.245], [4.989, 5.24, 20.14], [5.12, 5.429, 22.248], [5.12, 9.309, 23.72], [8.619, 0.18, 22.247], [6.87, 4.013, 21.764], [10.253, 4.344, 14.003], [3.1, 3.762, 19.679], [1.619, 9.309, 23.718], [9.358, 2.614, 19.332], [8.503, 5.01, 20.039], [3.371, 9.263, 21.763], [10.371, 2.764, 23.348], [8.164, 6.67, 17.63], [1.62, 5.429, 22.248], [1.619, 6.868, 23.772], [5.796, 5.521, 14.938], [8.859, 2.183, 17.305], [10.318, 3.573, 17.119], [7.823, 3.062, 15.828], [1.101, 0.677, 12.992], [4.053, 9.033, 13.571], [5.748, 7.518, 11.545], [3.191, 4.902, 11.974], [4.298, 6.847, 16.589], [0.111, 3.92, 12.373], [2.939, 4.239, 14.476], [0.063, 0.841, 17.668], [5.14, 3.142, 15.951], [7.202, 9.96, 16.13], [4.09, 2.545, 12.824], [5.106, 0.044, 13.232], [4.594, 6.526, 18.558], [1.544, 2.847, 12.56], [2.856, 7.823, 18.533], [5.55, 7.989, 13.517], [1.653, 6.03, 15.962], [10.442, 9.724, 13.469], [0.118, 10.435, 15.786]]}, "structure_after_r2SCAN": {"cell_angstrom": [10.5, 10.5, 29.0], "elements": "O O Si O O O O O O O Si O O O Si Si O O Si Si O O Si Si O O Si O Si Si O Si Si Si Si Si O Si Si O Si O Si O O O O O Si O O O O O O Si O O O O O O O Si O O Si O O O O O Hf O O Hf O O O O O Hf Hf Hf O Hf O O O O Hf O O O Hf O O Hf Hf O O O O O O O Hf O O O Hf Hf Hf O O O O O O O O Hf O O O Hf Hf Hf O Hf O Hf O O Hf O O O O Hf Hf Hf O O Sn O O Al Al Sn O O Al O O O Al O O Sn O O O O O Sn", "tags": "0101110100101101000010010111110001110000000001010000111101111101111110002112122122111122222122111122112112122111211221212211211212222112112212211111111111111111111111", "positions_angstrom": [[8.918, 8.432, 8.406], [3.162, 9.496, 9.891], [9.775, 1.052, 7.173], [7.29, 0.452, 11.468], [1.374, 8.499, 11.74], [2.926, 0.17, 12.54], [4.837, 8.443, 8.004], [3.965, 8.261, 11.928], [6.283, 1.078, 8.62], [0.777, 1.049, 6.585], [6.915, 0.501, 13.078], [5.702, 6.305, 5.576], [0.573, 0.521, 11.246], [5.101, 6.533, 10.025], [7.134, 6.383, 6.448], [6.646, 2.453, 15.126], [3.78, 4.45, 5.321], [2.109, 9.531, 5.46], [1.842, 8.138, 6.302], [5.511, 2.351, 7.975], [9.402, 9.039, 10.99], [2.535, 3.349, 7.275], [4.111, 5.93, 5.972], [8.494, 3.513, 10.453], [6.579, 3.515, 7.752], [6.811, 2.078, 13.508], [0.342, 1.487, 10.038], [0.636, 5.2, 11.171], [10.36, 8.668, 12.253], [8.467, 8.237, 9.937], [4.159, 5.885, 7.596], [8.142, 3.76, 7.474], [2.794, 3.078, 8.844], [8.813, 6.209, 11.86], [2.17, 5.407, 10.77], [2.691, 8.315, 10.905], [8.94, 2.442, 6.873], [2.239, 0.499, 6.158], [9.228, 8.556, 6.816], [8.087, 7.658, 6.046], [5.133, 6.892, 8.439], [8.111, 5.044, 6.449], [3.501, 2.99, 6.01], [4.367, 2.756, 9.043], [4.866, 2.257, 6.5], [9.896, 2.688, 10.806], [2.849, 6.98, 5.653], [8.745, 4.541, 11.718], [3.508, 9.333, 8.334], [3.264, 0.193, 7.44], [6.653, 6.576, 7.99], [2.259, 8.384, 7.871], [6.915, 8.595, 10.276], [2.509, 6.883, 10.219], [9.84, 7.152, 12.706], [4.21, 1.046, 12.185], [0.204, 7.961, 6.358], [2.515, 4.47, 9.534], [7.102, 2.724, 10.506], [8.786, 6.161, 15.462], [7.606, 9.921, 13.991], [6.313, 0.946, 15.719], [8.663, 4.085, 8.985], [6.437, 1.23, 10.3], [4.911, 0.948, 10.744], [8.681, 6.665, 10.32], [2.91, 3.567, 12.914], [1.746, 2.007, 9.434], [7.368, 6.508, 12.576], [9.102, 10.183, 6.564], [2.8, 1.732, 5.228], [9.939, 0.973, 8.792], [10.776, 8.251, 22.973], [5.693, 8.334, 19.088], [7.444, 2.643, 18.021], [7.276, 3.003, 22.975], [2.017, 5.416, 19.74], [2.029, 4.297, 23.347], [3.776, 1.528, 21.586], [10.52, 6.1, 17.577], [10.775, 9.503, 21.389], [3.776, 3.002, 22.973], [2.598, 7.812, 16.246], [0.44, 1.167, 19.28], [7.116, 10.423, 17.635], [6.844, 6.802, 14.772], [9.026, 1.858, 23.4], [3.776, 6.779, 21.588], [7.277, 6.778, 21.587], [9.025, 9.546, 23.347], [9.027, 5.666, 21.875], [9.089, 0.304, 19.766], [10.777, 6.781, 21.584], [2.025, 1.856, 23.398], [10.652, 5.253, 15.509], [1.82, 2.9, 19.122], [7.456, 8.217, 16.177], [10.798, 4.552, 18.967], [3.776, 8.252, 22.975], [5.526, 1.856, 23.399], [1.183, 1.284, 14.509], [0.821, 8.681, 16.29], [10.776, 1.529, 21.587], [4.031, 0.303, 17.613], [8.99, 0.477, 15.898], [5.527, 7.106, 23.399], [3.879, 9.668, 19.196], [7.275, 9.502, 21.391], [10.775, 4.253, 21.393], [8.706, 8.161, 18.812], [7.466, 9.527, 19.333], [4.255, 4.805, 15.625], [7.278, 8.251, 22.974], [3.881, 4.997, 17.644], [2.136, 10.667, 19.755], [5.522, 4.297, 23.348], [9.023, 4.298, 23.349], [5.225, 2.967, 19.059], [7.276, 1.529, 21.588], [5.583, 0.308, 19.722], [9.029, 7.106, 23.4], [5.526, 0.416, 21.874], [6.89, 5.687, 17.725], [3.233, 8.958, 14.832], [3.776, 4.252, 21.39], [5.668, 1.393, 17.766], [7.042, 4.205, 19.223], [2.025, 0.416, 21.872], [5.399, 5.459, 19.774], [5.526, 5.666, 21.875], [5.526, 9.546, 23.348], [9.025, 0.417, 21.874], [7.276, 4.251, 21.392], [10.432, 4.41, 13.801], [3.47, 3.963, 19.36], [2.024, 9.547, 23.346], [9.744, 2.802, 19.021], [8.863, 5.292, 19.488], [3.776, 9.501, 21.39], [10.776, 3.002, 22.975], [8.633, 6.757, 17.53], [2.025, 5.667, 21.875], [2.025, 7.106, 23.4], [5.814, 5.197, 14.518], [9.172, 2.276, 16.99], [10.543, 3.749, 16.8], [8.076, 3.084, 15.504], [1.25, 0.738, 12.86], [4.245, 9.121, 13.501], [5.874, 7.488, 11.565], [3.08, 4.946, 12.051], [4.818, 6.887, 16.121], [0.148, 3.87, 12.204], [2.984, 3.869, 14.456], [0.404, 0.985, 17.343], [5.369, 3.105, 15.977], [7.479, 10.02, 15.857], [4.147, 2.584, 12.549], [5.249, 0.12, 13.116], [5.056, 6.707, 18.158], [1.568, 2.769, 12.375], [3.311, 7.95, 18.172], [5.687, 8.02, 13.544], [2.07, 6.052, 15.559], [10.558, 9.746, 13.444], [0.367, 10.414, 15.571]]}, "run_times": ["melt and quench of 2 cells with the learned potential PET-MAD, 64 runs (166 atoms): 2,218 to 4,771 s each on 4 vCPUs (AMD EPYC, Intel Xeon).", "r²SCAN relaxation, 128 runs (166 atoms): 93 to 1,556 s each on 16 vCPUs (AMD EPYC, Intel Xeon).", "HSE06 single point, 4 runs (166 atoms): 420 to 564 s each on 16 vCPUs (AMD EPYC)."]}